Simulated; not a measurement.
{"material": "amorphous Sr₀.₇Y₀.₃O₁.₁₅ on GaN", "family": "amorphous insulators on GaN and silicon carbide", "design": {"channel": "GaN", "host": "Sr", "guest": "Y", "share": 0.3, "nitrogen": 0}, "what": "one periodic stack of amorphous Sr₀.₇Y₀.₃O₁.₁₅ and GaN(0001), with two interfaces", "formula": "Ga120Sr33Y14H18N120O63", "method": "Quenched from the melt with the learned potential PET-MAD, and partly relaxed in r²SCAN with the channel's inner planes held. The barriers use this stack's line-up, HSE06 edges for the channel, and dielectric-dependent PBE0 edges for the vibrating glass. The channel is two mirrored halves, whose backs are capped with hydrogen and face each other across a gap.", "check_against_measurements": {"summary": "Barriers for holes were compared with 18 photoemission values from three groups, mostly of simple oxides on GaN. A change of insulator within one group's values was 0.63 eV off, against 1.03 eV for predicting no change, but among the metal oxides alone it was hardly better than predicting no change. Barriers for electrons failed the same check (1.6 eV off, no better than no change), and oxynitrides, the interface's own dipole and the other properties are unchecked.", "properties": {"barrier for holes": {"bar": "missed, with an error in a change of 0.63 eV, where 0.5 was allowed and predicting no change gives 1.03", "least_change_taken_as_resolved": "0.65 eV"}}, "failed": {"barrier for electrons": "an error in a change of 1.63 eV, against a bar of 0.50 and 1.60 for predicting no change"}}, "known_limit": "Against 12 measured cases on GaN and SiC, ten of this method's conduction edges were within about 0.8 eV, as often high as low. MgO's was about 3 eV too low, and that of an oxide of Al and Ti 1.5 eV too high. So a change in the barrier for electrons between insulators was no better than predicting none.", "caveats": ["By our own rule, a cell is partly crystallised if its cations' strongest Bragg peak is over half a perfect crystal's. Glassy ones have 0.15 to 0.4 of it, and some lie between.", "The hybrid's gaps of these glasses can miss those of real films by about 2 eV either way. Silica's is 9.9 eV against a measured 8.9 (Afanas'ev and Stesmans, 2000), and MgO's barriers on GaN are 2.3 eV for holes and 0.1 for electrons, against a measured 1.2 and 2.8 (Supardan and colleagues, 2019)."], "quench_ps": 13.8, "partly_crystallised": false, "strongest_bragg_peak_of_the_cations": 0.354, "barriers_ev": {"electrons": 0.771, "holes": 0.745}, "r2scan_gap_at_one_k_point_ev": 1.715, "largest_force_left_ev_angstrom": 0.076, "structure_from_learned_potential": {"lattice_angstrom": [[9.567, 5.524, 0.0], [-9.567, 5.524, 0.0], [0.0, 0.0, 49.69]], "sites_fractional": [["Ga", 0.0023, 0.5146, 0.5664], ["Ga", 0.1789, 0.8378, 0.5668], ["Ga", 0.0058, 0.998, 0.5684], ["Ga", 0.1666, 0.3368, 0.556], ["Ga", 0.3329, 0.6631, 0.5643], ["Ga", 0.3435, 0.1753, 0.5672], ["Ga", 0.4968, 0.4979, 0.5669], ["Ga", 0.6693, 0.8463, 0.5666], ["Ga", 0.501, 0.0009, 0.5552], ["Ga", 0.6746, 0.3297, 0.5665], ["Ga", 0.8223, 0.663, 0.5675], ["Ga", 0.8542, 0.1739, 0.5676], ["N", 0.1704, 0.6705, 0.5516], ["N", 0.3361, 0.008, 0.5508], ["N", 0.1706, 0.1684, 0.553], ["N", 0.3364, 0.5002, 0.5498], ["N", 0.4985, 0.8317, 0.5509], ["N", 0.5099, 0.3371, 0.5528], ["N", 0.6608, 0.6725, 0.5532], ["N", 0.8432, 0.0044, 0.553], ["N", 0.6778, 0.1643, 0.5523], ["N", 0.8317, 0.5015, 0.5526], ["N", 0.0024, 0.8293, 0.5546], ["N", 0.0025, 0.3456, 0.5511], ["Ga", 0.1665, 0.6669, 0.5127], ["Ga", 0.3305, 0.0005, 0.5115], ["Ga", 0.1668, 0.1638, 0.5125], ["Ga", 0.3362, 0.5019, 0.5111], ["Ga", 0.5003, 0.8305, 0.5114], ["Ga", 0.5016, 0.3342, 0.5135], ["Ga", 0.666, 0.6673, 0.5137], ["Ga", 0.8349, 0.0005, 0.5135], ["Ga", 0.671, 0.1697, 0.512], ["Ga", 0.8331, 0.501, 0.5132], ["Ga", 0.9996, 0.8318, 0.5142], ["Ga", 0.9978, 0.3352, 0.5117], ["N", 0.0, 0.5, 0.4995], ["N", 0.1667, 0.8333, 0.4995], ["N", 0.0, 0.0, 0.4995], ["N", 0.1667, 0.3333, 0.4995], ["N", 0.3333, 0.6667, 0.4995], ["N", 0.3333, 0.1667, 0.4995], ["N", 0.5, 0.5, 0.4995], ["N", 0.6667, 0.8333, 0.4995], ["N", 0.5, 0.0, 0.4995], ["N", 0.6667, 0.3333, 0.4995], ["N", 0.8333, 0.6667, 0.4995], ["N", 0.8333, 0.1667, 0.4995], ["Ga", 0.0, 0.5, 0.4601], ["Ga", 0.1667, 0.8333, 0.4601], ["Ga", 0.0, 0.0, 0.4601], ["Ga", 0.1667, 0.3333, 0.4601], ["Ga", 0.3333, 0.6667, 0.4601], ["Ga", 0.3333, 0.1667, 0.4601], ["Ga", 0.5, 0.5, 0.4601], ["Ga", 0.6667, 0.8333, 0.4601], ["Ga", 0.5, 0.0, 0.4601], ["Ga", 0.6667, 0.3333, 0.4601], ["Ga", 0.8333, 0.6667, 0.4601], ["Ga", 0.8333, 0.1667, 0.4601], ["N", 0.1667, 0.6667, 0.4472], ["N", 0.3333, 1.0, 0.4472], ["N", 0.1667, 0.1667, 0.4472], ["N", 0.3333, 0.5, 0.4472], ["N", 0.5, 0.8333, 0.4472], ["N", 0.5, 0.3333, 0.4472], ["N", 0.6667, 0.6667, 0.4472], ["N", 0.8333, 1.0, 0.4472], ["N", 0.6667, 0.1667, 0.4472], ["N", 0.8333, 0.5, 0.4472], ["N", 0.0, 0.8333, 0.4472], ["N", 1.0, 0.3333, 0.4472], ["Ga", 0.1667, 0.6667, 0.4079], ["Ga", 0.3333, 1.0, 0.4079], ["Ga", 0.1667, 0.1667, 0.4079], ["Ga", 0.3333, 0.5, 0.4079], ["Ga", 0.5, 0.8333, 0.4079], ["Ga", 0.5, 0.3333, 0.4079], ["Ga", 0.6667, 0.6667, 0.4079], ["Ga", 0.8333, 1.0, 0.4079], ["Ga", 0.6667, 0.1667, 0.4079], ["Ga", 0.8333, 0.5, 0.4079], ["Ga", 0.0, 0.8333, 0.4079], ["Ga", 1.0, 0.3333, 0.4079], ["N", 0.0, 0.5, 0.395], ["N", 0.1667, 0.8333, 0.395], ["N", 0.0, 0.0, 0.395], ["N", 0.1667, 0.3333, 0.395], ["N", 0.3333, 0.6667, 0.395], ["N", 0.3333, 0.1667, 0.395], ["N", 0.5, 0.5, 0.395], ["N", 0.6667, 0.8333, 0.395], ["N", 0.5, 0.0, 0.395], ["N", 0.6667, 0.3333, 0.395], ["N", 0.8333, 0.6667, 0.395], ["N", 0.8333, 0.1667, 0.395], ["Ga", 0.0, 0.5, 0.3556], ["Ga", 0.1667, 0.8333, 0.3556], ["Ga", 0.0, 0.0, 0.3556], ["Ga", 0.1667, 0.3333, 0.3556], ["Ga", 0.3333, 0.6667, 0.3556], ["Ga", 0.3333, 0.1667, 0.3556], ["Ga", 0.5, 0.5, 0.3556], ["Ga", 0.6667, 0.8333, 0.3556], ["Ga", 0.5, 0.0, 0.3556], ["Ga", 0.6667, 0.3333, 0.3556], ["Ga", 0.8333, 0.6667, 0.3556], ["Ga", 0.8333, 0.1667, 0.3556], ["N", 0.1667, 0.6667, 0.3427], ["N", 0.3333, 1.0, 0.3427], ["N", 0.1667, 0.1667, 0.3427], ["N", 0.3333, 0.5, 0.3427], ["N", 0.5, 0.8333, 0.3427], ["N", 0.5, 0.3333, 0.3427], ["N", 0.6667, 0.6667, 0.3427], ["N", 0.8333, 1.0, 0.3427], ["N", 0.6667, 0.1667, 0.3427], ["N", 0.8333, 0.5, 0.3427], ["N", 0.0, 0.8333, 0.3427], ["N", 1.0, 0.3333, 0.3427], ["H", 0.3333, 1.0, 0.3222], ["H", 0.1667, 0.1667, 0.3222], ["H", 0.3333, 0.5, 0.3222], ["H", 0.5, 0.8333, 0.3222], ["H", 0.6667, 0.6667, 0.3222], ["H", 0.6667, 0.1667, 0.3222], ["H", 0.8333, 0.5, 0.3222], ["H", 0.0, 0.8333, 0.3222], ["H", 1.0, 0.3333, 0.3222], ["Ga", 0.0223, 0.5095, 0.9979], ["Ga", 0.1609, 0.8393, 0.9988], ["Ga", 0.9997, 0.9951, 0.0062], ["Ga", 0.1626, 0.3231, 0.9988], ["Ga", 0.3427, 0.6648, 0.9967], ["Ga", 0.3464, 0.1687, 0.9991], ["Ga", 0.4972, 0.5039, 0.0079], ["Ga", 0.6737, 0.8378, 0.9977], ["Ga", 0.4848, 0.9799, 0.9993], ["Ga", 0.6705, 0.3329, 0.0055], ["Ga", 0.8215, 0.6476, 0.999], ["Ga", 0.8297, 0.1741, 0.996], ["N", 0.1804, 0.6787, 0.0119], ["N", 0.3306, 0.999, 0.0134], ["N", 0.1726, 0.1606, 0.0126], ["N", 0.325, 0.4918, 0.0139], ["N", 0.5058, 0.8276, 0.0129], ["N", 0.506, 0.3394, 0.0143], ["N", 0.6676, 0.6685, 0.0133], ["N", 0.8376, 0.0093, 0.0118], ["N", 0.6558, 0.1572, 0.0121], ["N", 0.8439, 0.495, 0.0131], ["N", 0.9854, 0.8205, 0.0136], ["N", 0.0004, 0.3331, 0.0117], ["Ga", 0.1693, 0.6687, 0.0512], ["Ga", 0.333, 0.9993, 0.0521], ["Ga", 0.169, 0.1678, 0.0525], ["Ga", 0.3298, 0.4998, 0.053], ["Ga", 0.5001, 0.8317, 0.0517], ["Ga", 0.4997, 0.3324, 0.054], ["Ga", 0.6693, 0.6697, 0.0529], ["Ga", 0.8321, 0.0016, 0.052], ["Ga", 0.6653, 0.1632, 0.0521], ["Ga", 0.8369, 0.5009, 0.0526], ["Ga", 0.999, 0.8305, 0.0529], ["Ga", 0.9993, 0.3334, 0.0511], ["N", 0.0, 0.5, 0.0651], ["N", 0.1667, 0.8333, 0.0651], ["N", 0.0, 0.0, 0.0651], ["N", 0.1667, 0.3333, 0.0651], ["N", 0.3333, 0.6667, 0.0651], ["N", 0.3333, 0.1667, 0.0651], ["N", 0.5, 0.5, 0.0651], ["N", 0.6667, 0.8333, 0.0651], ["N", 0.5, 0.0, 0.0651], ["N", 0.6667, 0.3333, 0.0651], ["N", 0.8333, 0.6667, 0.0651], ["N", 0.8333, 0.1667, 0.0651], ["Ga", 0.0, 0.5, 0.1045], ["Ga", 0.1667, 0.8333, 0.1045], ["Ga", 0.0, 0.0, 0.1045], ["Ga", 0.1667, 0.3333, 0.1045], ["Ga", 0.3333, 0.6667, 0.1045], ["Ga", 0.3333, 0.1667, 0.1045], ["Ga", 0.5, 0.5, 0.1045], ["Ga", 0.6667, 0.8333, 0.1045], ["Ga", 0.5, 0.0, 0.1045], ["Ga", 0.6667, 0.3333, 0.1045], ["Ga", 0.8333, 0.6667, 0.1045], ["Ga", 0.8333, 0.1667, 0.1045], ["N", 0.1667, 0.6667, 0.1174], ["N", 0.3333, 1.0, 0.1174], ["N", 0.1667, 0.1667, 0.1174], ["N", 0.3333, 0.5, 0.1174], ["N", 0.5, 0.8333, 0.1174], ["N", 0.5, 0.3333, 0.1174], ["N", 0.6667, 0.6667, 0.1174], ["N", 0.8333, 1.0, 0.1174], ["N", 0.6667, 0.1667, 0.1174], ["N", 0.8333, 0.5, 0.1174], ["N", 0.0, 0.8333, 0.1174], ["N", 1.0, 0.3333, 0.1174], ["Ga", 0.1667, 0.6667, 0.1568], ["Ga", 0.3333, 1.0, 0.1568], ["Ga", 0.1667, 0.1667, 0.1568], ["Ga", 0.3333, 0.5, 0.1568], ["Ga", 0.5, 0.8333, 0.1568], ["Ga", 0.5, 0.3333, 0.1568], ["Ga", 0.6667, 0.6667, 0.1568], ["Ga", 0.8333, 1.0, 0.1568], ["Ga", 0.6667, 0.1667, 0.1568], ["Ga", 0.8333, 0.5, 0.1568], ["Ga", 0.0, 0.8333, 0.1568], ["Ga", 1.0, 0.3333, 0.1568], ["N", 0.0, 0.5, 0.1697], ["N", 0.1667, 0.8333, 0.1697], ["N", 0.0, 0.0, 0.1697], ["N", 0.1667, 0.3333, 0.1697], ["N", 0.3333, 0.6667, 0.1697], ["N", 0.3333, 0.1667, 0.1697], ["N", 0.5, 0.5, 0.1697], ["N", 0.6667, 0.8333, 0.1697], ["N", 0.5, 0.0, 0.1697], ["N", 0.6667, 0.3333, 0.1697], ["N", 0.8333, 0.6667, 0.1697], ["N", 0.8333, 0.1667, 0.1697], ["Ga", 0.0, 0.5, 0.2091], ["Ga", 0.1667, 0.8333, 0.2091], ["Ga", 0.0, 0.0, 0.2091], ["Ga", 0.1667, 0.3333, 0.2091], ["Ga", 0.3333, 0.6667, 0.2091], ["Ga", 0.3333, 0.1667, 0.2091], ["Ga", 0.5, 0.5, 0.2091], ["Ga", 0.6667, 0.8333, 0.2091], ["Ga", 0.5, 0.0, 0.2091], ["Ga", 0.6667, 0.3333, 0.2091], ["Ga", 0.8333, 0.6667, 0.2091], ["Ga", 0.8333, 0.1667, 0.2091], ["N", 0.1667, 0.6667, 0.222], ["N", 0.3333, 1.0, 0.222], ["N", 0.1667, 0.1667, 0.222], ["N", 0.3333, 0.5, 0.222], ["N", 0.5, 0.8333, 0.222], ["N", 0.5, 0.3333, 0.222], ["N", 0.6667, 0.6667, 0.222], ["N", 0.8333, 1.0, 0.222], ["N", 0.6667, 0.1667, 0.222], ["N", 0.8333, 0.5, 0.222], ["N", 0.0, 0.8333, 0.222], ["N", 1.0, 0.3333, 0.222], ["H", 0.3333, 1.0, 0.2425], ["H", 0.1667, 0.1667, 0.2425], ["H", 0.3333, 0.5, 0.2425], ["H", 0.5, 0.8333, 0.2425], ["H", 0.6667, 0.6667, 0.2425], ["H", 0.6667, 0.1667, 0.2425], ["H", 0.8333, 0.5, 0.2425], ["H", 0.0, 0.8333, 0.2425], ["H", 1.0, 0.3333, 0.2425], ["Y", 0.3179, 0.4683, 0.8167], ["Sr", 0.0121, 0.5602, 0.6906], ["O", 0.7105, 0.8531, 0.9621], ["O", 0.1167, 0.8767, 0.965], ["Y", 0.8434, 0.7866, 0.7572], ["O", 0.6576, 0.8963, 0.6019], ["Sr", 0.2054, 0.9999, 0.6312], ["O", 0.314, 0.6681, 0.8062], ["O", 0.6338, 0.6722, 0.7408], ["O", 0.7871, 0.6431, 0.8478], ["Sr", 0.4714, 0.1237, 0.747], ["O", 0.9665, 0.0097, 0.915], ["O", 0.7534, 0.1472, 0.6485], ["Sr", 0.5922, 0.7794, 0.8091], ["O", 0.9212, 0.3346, 0.7803], ["Y", 0.8519, 0.1212, 0.9215], ["O", 0.0238, 0.9972, 0.6049], ["O", 0.8392, 0.8653, 0.7976], ["O", 0.8959, 0.9814, 0.7362], ["Sr", 0.6959, 0.2261, 0.6884], ["Sr", 0.5476, 0.0387, 0.6214], ["O", 0.6326, 0.6738, 0.9127], ["Sr", 0.5001, 0.4961, 0.8752], ["Sr", 0.095, 0.26, 0.8721], ["Sr", 0.7246, 0.1886, 0.8041], ["O", 0.2503, 0.856, 0.6011], ["Y", 0.2058, 0.4622, 0.9339], ["Sr", 0.0594, 0.5327, 0.8095], ["O", 0.5658, 0.9717, 0.7822], ["O", 0.1558, 0.2915, 0.9633], ["O", 0.4442, 0.4617, 0.6022], ["O", 0.3087, 0.683, 0.9105], ["Y", 0.2069, 0.672, 0.6267], ["Sr", 0.4751, 0.4369, 0.7588], ["O", 0.3981, 0.7507, 0.654], ["O", 0.2372, 0.6844, 0.7132], ["O", 0.9298, 0.6944, 0.7264], ["O", 0.7613, 0.5675, 0.9656], ["Sr", 0.3592, 0.8968, 0.6858], ["O", 0.8745, 0.6084, 0.7902], ["O", 0.6326, 0.3061, 0.9158], ["O", 0.4825, 0.6712, 0.8525], ["O", 0.6174, 0.0001, 0.9173], ["O", 0.7335, 0.3407, 0.8414], ["Sr", 0.8159, 0.4397, 0.7513], ["Sr", 0.9107, 0.5384, 0.8715], ["O", 0.4499, 0.4466, 0.6702], ["Sr", 0.1539, 0.1202, 0.8072], ["O", 0.1557, 0.4745, 0.8486], ["Sr", 0.0105, 0.2523, 0.7468], ["Sr", 0.2058, 0.3082, 0.6229], ["Y", 0.6845, 0.4738, 0.8148], ["O", 0.3585, 0.1795, 0.6035], ["O", 0.4173, 0.2075, 0.9647], ["Y", 0.3075, 0.6941, 0.863], ["Sr", 0.8676, 0.7819, 0.937], ["O", 0.1594, 0.9131, 0.7893], ["Sr", 0.1633, 0.8038, 0.744], ["Sr", 0.1982, 0.127, 0.9366], ["O", 0.3295, 0.6286, 0.5998], ["Sr", 0.8657, 0.4371, 0.9379], ["O", 0.6914, 0.2876, 0.6021], ["Sr", 0.676, 0.5758, 0.6951], ["Sr", 0.6244, 0.1305, 0.8738], ["O", 0.7999, 0.4767, 0.6584], ["Sr", 0.3514, 0.8957, 0.8085], ["Sr", 0.198, 0.9319, 0.8737], ["O", 0.2343, 0.331, 0.7797], ["O", 0.8151, 0.7821, 0.6624], ["Y", 0.8867, 0.3473, 0.6278], ["O", 0.555, 0.0267, 0.7157], ["O", 0.0832, 0.5545, 0.9624], ["O", 0.9444, 0.2216, 0.6015], ["O", 0.8264, 0.1023, 0.8754], ["O", 0.3001, 0.3037, 0.8428], ["O", 0.4502, 0.1351, 0.66], ["Sr", 0.8544, 0.0062, 0.6328], ["O", 0.7613, 0.6321, 0.6028], ["O", 0.1023, 0.7188, 0.8447], ["Y", 0.5126, 0.1021, 0.9378], ["O", 0.9038, 0.3493, 0.7174], ["O", 0.1058, 0.7687, 0.6563], ["O", 0.4259, 0.9122, 0.9647], ["O", 0.7955, 0.2048, 0.9614], ["Y", 0.5325, 0.7827, 0.9327], ["Sr", 0.8152, 0.8789, 0.8724], ["O", 0.0017, 0.3455, 0.9132], ["O", 0.2568, 0.0226, 0.7161], ["Y", 0.8946, 0.6771, 0.6367], ["O", 0.3883, 0.6215, 0.9635], ["O", 0.6056, 0.3105, 0.7815], ["O", 0.5479, 0.334, 0.7188], ["O", 0.0385, 0.975, 0.8478], ["O", 0.5333, 0.5386, 0.803], ["O", 0.3166, 0.3706, 0.9121], ["Y", 0.9671, 0.7915, 0.8203], ["Sr", 0.635, 0.905, 0.7396], ["O", 0.9986, 0.5477, 0.6034], ["Sr", 0.5382, 0.4417, 0.9391], ["Sr", 0.3039, 0.5507, 0.6826], ["Sr", 0.5389, 0.6776, 0.6257], ["O", 0.3113, 0.9931, 0.9174], ["O", 0.0084, 0.6903, 0.912], ["Y", 0.1986, 0.778, 0.936], ["Y", 0.3631, 0.2222, 0.687], ["Sr", 0.0121, 0.9372, 0.6955], ["Sr", 0.5593, 0.3665, 0.6276], ["O", 0.407, 0.93, 0.8553], ["O", 0.1054, 0.4605, 0.6505], ["O", 0.159, 0.1439, 0.6657]]}, "structure_after_r2scan": {"lattice_angstrom": [[9.567, 5.524, 0.0], [-9.567, 5.524, 0.0], [0.0, 0.0, 49.69]], "sites_fractional": [["Ga", 0.0022, 0.514, 0.5657], ["Ga", 0.1798, 0.8391, 0.5664], ["Ga", 0.9993, 0.9899, 0.5683], ["Ga", 0.1642, 0.3341, 0.5571], ["Ga", 0.3304, 0.6598, 0.5655], ["Ga", 0.3397, 0.1777, 0.5667], ["Ga", 0.5006, 0.5022, 0.5668], ["Ga", 0.6686, 0.8467, 0.5669], ["Ga", 0.4998, 0.9998, 0.5564], ["Ga", 0.6733, 0.3294, 0.5661], ["Ga", 0.8233, 0.661, 0.5666], ["Ga", 0.852, 0.1744, 0.5675], ["N", 0.1716, 0.6712, 0.5516], ["N", 0.3371, 0.0107, 0.5509], ["N", 0.1641, 0.1638, 0.5529], ["N", 0.3348, 0.4981, 0.5504], ["N", 0.4959, 0.8297, 0.5515], ["N", 0.5091, 0.3385, 0.5527], ["N", 0.6634, 0.6752, 0.5528], ["N", 0.8414, 0.0046, 0.553], ["N", 0.676, 0.1635, 0.5521], ["N", 0.8312, 0.4993, 0.5519], ["N", 0.0025, 0.8266, 0.5536], ["N", 0.002, 0.345, 0.551], ["Ga", 0.167, 0.6672, 0.5129], ["Ga", 0.3311, 0.001, 0.5118], ["Ga", 0.1658, 0.1635, 0.5127], ["Ga", 0.3357, 0.5015, 0.5117], ["Ga", 0.4998, 0.8302, 0.512], ["Ga", 0.5017, 0.3346, 0.5135], ["Ga", 0.6663, 0.6679, 0.5136], ["Ga", 0.8348, 0.0006, 0.5137], ["Ga", 0.6705, 0.1691, 0.5123], ["Ga", 0.833, 0.5005, 0.5131], ["Ga", 0.9997, 0.8315, 0.514], ["Ga", 0.9981, 0.3352, 0.5119], ["N", 0.0, 0.5, 0.4995], ["N", 0.1667, 0.8333, 0.4995], ["N", 0.0, 0.0, 0.4995], ["N", 0.1667, 0.3333, 0.4995], ["N", 0.3333, 0.6667, 0.4995], ["N", 0.3333, 0.1667, 0.4995], ["N", 0.5, 0.5, 0.4995], ["N", 0.6667, 0.8333, 0.4995], ["N", 0.5, 0.0, 0.4995], ["N", 0.6667, 0.3333, 0.4995], ["N", 0.8333, 0.6667, 0.4995], ["N", 0.8333, 0.1667, 0.4995], ["Ga", 0.0, 0.5, 0.4601], ["Ga", 0.1667, 0.8333, 0.4601], ["Ga", 0.0, 0.0, 0.4601], ["Ga", 0.1667, 0.3333, 0.4601], ["Ga", 0.3333, 0.6667, 0.4601], ["Ga", 0.3333, 0.1667, 0.4601], ["Ga", 0.5, 0.5, 0.4601], ["Ga", 0.6667, 0.8333, 0.4601], ["Ga", 0.5, 0.0, 0.4601], ["Ga", 0.6667, 0.3333, 0.4601], ["Ga", 0.8333, 0.6667, 0.4601], ["Ga", 0.8333, 0.1667, 0.4601], ["N", 0.1667, 0.6667, 0.4472], ["N", 0.3333, 1.0, 0.4472], ["N", 0.1667, 0.1667, 0.4472], ["N", 0.3333, 0.5, 0.4472], ["N", 0.5, 0.8333, 0.4472], ["N", 0.5, 0.3333, 0.4472], ["N", 0.6667, 0.6667, 0.4472], ["N", 0.8333, 1.0, 0.4472], ["N", 0.6667, 0.1667, 0.4472], ["N", 0.8333, 0.5, 0.4472], ["N", 0.0, 0.8333, 0.4472], ["N", 1.0, 0.3333, 0.4472], ["Ga", 0.1667, 0.6667, 0.4079], ["Ga", 0.3333, 1.0, 0.4079], ["Ga", 0.1667, 0.1667, 0.4079], ["Ga", 0.3333, 0.5, 0.4079], ["Ga", 0.5, 0.8333, 0.4079], ["Ga", 0.5, 0.3333, 0.4079], ["Ga", 0.6667, 0.6667, 0.4079], ["Ga", 0.8333, 1.0, 0.4079], ["Ga", 0.6667, 0.1667, 0.4079], ["Ga", 0.8333, 0.5, 0.4079], ["Ga", 0.0, 0.8333, 0.4079], ["Ga", 1.0, 0.3333, 0.4079], ["N", 0.0, 0.5, 0.395], ["N", 0.1667, 0.8333, 0.395], ["N", 0.0, 0.0, 0.395], ["N", 0.1667, 0.3333, 0.395], ["N", 0.3333, 0.6667, 0.395], ["N", 0.3333, 0.1667, 0.395], ["N", 0.5, 0.5, 0.395], ["N", 0.6667, 0.8333, 0.395], ["N", 0.5, 0.0, 0.395], ["N", 0.6667, 0.3333, 0.395], ["N", 0.8333, 0.6667, 0.395], ["N", 0.8333, 0.1667, 0.395], ["Ga", 0.0, 0.5, 0.3556], ["Ga", 0.1667, 0.8333, 0.3556], ["Ga", 0.0, 0.0, 0.3556], ["Ga", 0.1667, 0.3333, 0.3556], ["Ga", 0.3333, 0.6667, 0.3556], ["Ga", 0.3333, 0.1667, 0.3556], ["Ga", 0.5, 0.5, 0.3556], ["Ga", 0.6667, 0.8333, 0.3556], ["Ga", 0.5, 0.0, 0.3556], ["Ga", 0.6667, 0.3333, 0.3556], ["Ga", 0.8333, 0.6667, 0.3556], ["Ga", 0.8333, 0.1667, 0.3556], ["N", 0.1667, 0.6667, 0.3427], ["N", 0.3333, 1.0, 0.3427], ["N", 0.1667, 0.1667, 0.3427], ["N", 0.3333, 0.5, 0.3427], ["N", 0.5, 0.8333, 0.3427], ["N", 0.5, 0.3333, 0.3427], ["N", 0.6667, 0.6667, 0.3427], ["N", 0.8333, 1.0, 0.3427], ["N", 0.6667, 0.1667, 0.3427], ["N", 0.8333, 0.5, 0.3427], ["N", 0.0, 0.8333, 0.3427], ["N", 1.0, 0.3333, 0.3427], ["H", 0.3333, 1.0, 0.3222], ["H", 0.1667, 0.1667, 0.3222], ["H", 0.3333, 0.5, 0.3222], ["H", 0.5, 0.8333, 0.3222], ["H", 0.6667, 0.6667, 0.3222], ["H", 0.6667, 0.1667, 0.3222], ["H", 0.8333, 0.5, 0.3222], ["H", 0.0, 0.8333, 0.3222], ["H", 1.0, 0.3333, 0.3222], ["Ga", 0.0164, 0.5084, 0.9972], ["Ga", 0.1573, 0.8382, 0.998], ["Ga", 0.9973, 0.9938, 0.0056], ["Ga", 0.1592, 0.3233, 0.9986], ["Ga", 0.3379, 0.6631, 0.9965], ["Ga", 0.3402, 0.1672, 0.9986], ["Ga", 0.4967, 0.504, 0.0072], ["Ga", 0.6689, 0.8383, 0.9975], ["Ga", 0.4817, 0.9801, 0.9983], ["Ga", 0.668, 0.3325, 0.0047], ["Ga", 0.8167, 0.6464, 0.9989], ["Ga", 0.827, 0.174, 0.9959], ["N", 0.176, 0.6769, 0.0113], ["N", 0.3272, 0.9983, 0.0128], ["N", 0.169, 0.1608, 0.0125], ["N", 0.3239, 0.4914, 0.0136], ["N", 0.5008, 0.8272, 0.0126], ["N", 0.5025, 0.3375, 0.0138], ["N", 0.6652, 0.6701, 0.0133], ["N", 0.835, 0.0082, 0.0115], ["N", 0.6529, 0.1567, 0.012], ["N", 0.8407, 0.4951, 0.0129], ["N", 0.9828, 0.8193, 0.0136], ["N", 0.9977, 0.3339, 0.0117], ["Ga", 0.1688, 0.6686, 0.0508], ["Ga", 0.3326, 0.9992, 0.0516], ["Ga", 0.1685, 0.1676, 0.0523], ["Ga", 0.3296, 0.4996, 0.0527], ["Ga", 0.4995, 0.8319, 0.0514], ["Ga", 0.4994, 0.3323, 0.0535], ["Ga", 0.6688, 0.6699, 0.0527], ["Ga", 0.8318, 0.0016, 0.0517], ["Ga", 0.6646, 0.1631, 0.0518], ["Ga", 0.8366, 0.5007, 0.0524], ["Ga", 0.9986, 0.8303, 0.0527], ["Ga", 0.999, 0.3337, 0.051], ["N", 0.0, 0.5, 0.0651], ["N", 0.1667, 0.8333, 0.0651], ["N", 0.0, 0.0, 0.0651], ["N", 0.1667, 0.3333, 0.0651], ["N", 0.3333, 0.6667, 0.0651], ["N", 0.3333, 0.1667, 0.0651], ["N", 0.5, 0.5, 0.0651], ["N", 0.6667, 0.8333, 0.0651], ["N", 0.5, 0.0, 0.0651], ["N", 0.6667, 0.3333, 0.0651], ["N", 0.8333, 0.6667, 0.0651], ["N", 0.8333, 0.1667, 0.0651], ["Ga", 0.0, 0.5, 0.1045], ["Ga", 0.1667, 0.8333, 0.1045], ["Ga", 0.0, 0.0, 0.1045], ["Ga", 0.1667, 0.3333, 0.1045], ["Ga", 0.3333, 0.6667, 0.1045], ["Ga", 0.3333, 0.1667, 0.1045], ["Ga", 0.5, 0.5, 0.1045], ["Ga", 0.6667, 0.8333, 0.1045], ["Ga", 0.5, 0.0, 0.1045], ["Ga", 0.6667, 0.3333, 0.1045], ["Ga", 0.8333, 0.6667, 0.1045], ["Ga", 0.8333, 0.1667, 0.1045], ["N", 0.1667, 0.6667, 0.1174], ["N", 0.3333, 1.0, 0.1174], ["N", 0.1667, 0.1667, 0.1174], ["N", 0.3333, 0.5, 0.1174], ["N", 0.5, 0.8333, 0.1174], ["N", 0.5, 0.3333, 0.1174], ["N", 0.6667, 0.6667, 0.1174], ["N", 0.8333, 1.0, 0.1174], ["N", 0.6667, 0.1667, 0.1174], ["N", 0.8333, 0.5, 0.1174], ["N", 0.0, 0.8333, 0.1174], ["N", 1.0, 0.3333, 0.1174], ["Ga", 0.1667, 0.6667, 0.1568], ["Ga", 0.3333, 1.0, 0.1568], ["Ga", 0.1667, 0.1667, 0.1568], ["Ga", 0.3333, 0.5, 0.1568], ["Ga", 0.5, 0.8333, 0.1568], ["Ga", 0.5, 0.3333, 0.1568], ["Ga", 0.6667, 0.6667, 0.1568], ["Ga", 0.8333, 1.0, 0.1568], ["Ga", 0.6667, 0.1667, 0.1568], ["Ga", 0.8333, 0.5, 0.1568], ["Ga", 0.0, 0.8333, 0.1568], ["Ga", 1.0, 0.3333, 0.1568], ["N", 0.0, 0.5, 0.1697], ["N", 0.1667, 0.8333, 0.1697], ["N", 0.0, 0.0, 0.1697], ["N", 0.1667, 0.3333, 0.1697], ["N", 0.3333, 0.6667, 0.1697], ["N", 0.3333, 0.1667, 0.1697], ["N", 0.5, 0.5, 0.1697], ["N", 0.6667, 0.8333, 0.1697], ["N", 0.5, 0.0, 0.1697], ["N", 0.6667, 0.3333, 0.1697], ["N", 0.8333, 0.6667, 0.1697], ["N", 0.8333, 0.1667, 0.1697], ["Ga", 0.0, 0.5, 0.2091], ["Ga", 0.1667, 0.8333, 0.2091], ["Ga", 0.0, 0.0, 0.2091], ["Ga", 0.1667, 0.3333, 0.2091], ["Ga", 0.3333, 0.6667, 0.2091], ["Ga", 0.3333, 0.1667, 0.2091], ["Ga", 0.5, 0.5, 0.2091], ["Ga", 0.6667, 0.8333, 0.2091], ["Ga", 0.5, 0.0, 0.2091], ["Ga", 0.6667, 0.3333, 0.2091], ["Ga", 0.8333, 0.6667, 0.2091], ["Ga", 0.8333, 0.1667, 0.2091], ["N", 0.1667, 0.6667, 0.222], ["N", 0.3333, 1.0, 0.222], ["N", 0.1667, 0.1667, 0.222], ["N", 0.3333, 0.5, 0.222], ["N", 0.5, 0.8333, 0.222], ["N", 0.5, 0.3333, 0.222], ["N", 0.6667, 0.6667, 0.222], ["N", 0.8333, 1.0, 0.222], ["N", 0.6667, 0.1667, 0.222], ["N", 0.8333, 0.5, 0.222], ["N", 0.0, 0.8333, 0.222], ["N", 1.0, 0.3333, 0.222], ["H", 0.3333, 1.0, 0.2425], ["H", 0.1667, 0.1667, 0.2425], ["H", 0.3333, 0.5, 0.2425], ["H", 0.5, 0.8333, 0.2425], ["H", 0.6667, 0.6667, 0.2425], ["H", 0.6667, 0.1667, 0.2425], ["H", 0.8333, 0.5, 0.2425], ["H", 0.0, 0.8333, 0.2425], ["H", 1.0, 0.3333, 0.2425], ["Y", 0.2964, 0.4764, 0.8166], ["Sr", 0.9958, 0.5719, 0.6896], ["O", 0.6925, 0.8527, 0.9614], ["O", 0.1056, 0.8746, 0.9647], ["Y", 0.8186, 0.7945, 0.7561], ["O", 0.6555, 0.9001, 0.6018], ["Sr", 0.1986, 0.0101, 0.63], ["O", 0.2859, 0.6691, 0.8052], ["O", 0.6117, 0.6804, 0.7383], ["O", 0.7684, 0.6526, 0.8464], ["Sr", 0.4466, 0.1367, 0.7457], ["O", 0.9409, 0.0019, 0.9152], ["O", 0.7497, 0.157, 0.649], ["Sr", 0.5695, 0.7876, 0.8095], ["O", 0.89, 0.3394, 0.7793], ["Y", 0.8303, 0.1166, 0.9217], ["O", 0.9929, 0.9529, 0.6045], ["O", 0.8159, 0.8718, 0.7967], ["O", 0.872, 0.9891, 0.7351], ["Sr", 0.6813, 0.2363, 0.6877], ["Sr", 0.5426, 0.0354, 0.6232], ["O", 0.6063, 0.671, 0.9124], ["Sr", 0.4711, 0.4909, 0.8749], ["Sr", 0.071, 0.2633, 0.8714], ["Sr", 0.6902, 0.1954, 0.8026], ["O", 0.2569, 0.8671, 0.6005], ["Y", 0.1858, 0.4589, 0.9335], ["Sr", 0.0327, 0.5346, 0.8082], ["O", 0.537, 0.9749, 0.7811], ["O", 0.1439, 0.2908, 0.9631], ["O", 0.4588, 0.4838, 0.6023], ["O", 0.2843, 0.6797, 0.9098], ["Y", 0.1985, 0.6809, 0.6268], ["Sr", 0.4481, 0.4478, 0.7577], ["O", 0.3924, 0.7697, 0.6537], ["O", 0.2206, 0.7011, 0.7129], ["O", 0.9074, 0.7082, 0.7246], ["O", 0.7396, 0.5595, 0.9663], ["Sr", 0.3403, 0.9107, 0.6853], ["O", 0.8523, 0.6174, 0.7891], ["O", 0.6063, 0.2981, 0.915], ["O", 0.4425, 0.6549, 0.8506], ["O", 0.5969, 0.0002, 0.9163], ["O", 0.7099, 0.3497, 0.8401], ["Sr", 0.792, 0.4502, 0.7505], ["Sr", 0.8917, 0.5466, 0.8696], ["O", 0.4251, 0.4547, 0.6666], ["Sr", 0.123, 0.1274, 0.8051], ["O", 0.1247, 0.4776, 0.8479], ["Sr", 0.9843, 0.2603, 0.7464], ["Sr", 0.228, 0.3525, 0.6259], ["Y", 0.6613, 0.4849, 0.8136], ["O", 0.341, 0.196, 0.6027], ["O", 0.3962, 0.2023, 0.9634], ["Y", 0.2805, 0.6957, 0.8619], ["Sr", 0.8372, 0.772, 0.9365], ["O", 0.1344, 0.9222, 0.7879], ["Sr", 0.1398, 0.8164, 0.743], ["Sr", 0.174, 0.1215, 0.9359], ["O", 0.3151, 0.6194, 0.6011], ["Sr", 0.8436, 0.4302, 0.9374], ["O", 0.6842, 0.2843, 0.6018], ["Sr", 0.6584, 0.5863, 0.6943], ["Sr", 0.613, 0.1369, 0.873], ["O", 0.7926, 0.4872, 0.6566], ["Sr", 0.3234, 0.8952, 0.8069], ["Sr", 0.2027, 0.9651, 0.8689], ["O", 0.2078, 0.3411, 0.7787], ["O", 0.7931, 0.7864, 0.6605], ["Y", 0.8819, 0.3559, 0.6279], ["O", 0.5349, 0.0412, 0.7153], ["O", 0.0651, 0.5523, 0.9613], ["O", 0.94, 0.2252, 0.6014], ["O", 0.8096, 0.1029, 0.8753], ["O", 0.2756, 0.3045, 0.8417], ["O", 0.4384, 0.1461, 0.6594], ["Sr", 0.8604, 0.022, 0.6328], ["O", 0.7585, 0.6172, 0.6012], ["O", 0.0892, 0.7343, 0.8438], ["Y", 0.4815, 0.0935, 0.9358], ["O", 0.8841, 0.3636, 0.7168], ["O", 0.0962, 0.7776, 0.6547], ["O", 0.4197, 0.9126, 0.9639], ["O", 0.7909, 0.2054, 0.9616], ["Y", 0.5098, 0.7834, 0.9329], ["Sr", 0.802, 0.8818, 0.8724], ["O", 0.9828, 0.3389, 0.9132], ["O", 0.2364, 0.0357, 0.714], ["Y", 0.8866, 0.6944, 0.6352], ["O", 0.3717, 0.6158, 0.9627], ["O", 0.5821, 0.3236, 0.7799], ["O", 0.5216, 0.3455, 0.7169], ["O", 0.019, 0.983, 0.8466], ["O", 0.5105, 0.549, 0.8011], ["O", 0.2925, 0.3645, 0.911], ["Y", 0.9468, 0.8003, 0.819], ["Sr", 0.6091, 0.913, 0.7392], ["O", 0.9997, 0.5489, 0.6022], ["Sr", 0.5138, 0.4369, 0.9387], ["Sr", 0.2965, 0.5734, 0.6842], ["Sr", 0.5371, 0.6893, 0.6281], ["O", 0.2811, 0.9836, 0.915], ["O", 0.9698, 0.6693, 0.913], ["Y", 0.1661, 0.7671, 0.9337], ["Y", 0.3452, 0.2321, 0.6854], ["Sr", 0.9905, 0.9508, 0.6952], ["Sr", 0.5592, 0.3733, 0.6265], ["O", 0.3986, 0.9355, 0.8529], ["O", 0.1, 0.4772, 0.6518], ["O", 0.1419, 0.1495, 0.6632]]}, "definitions": "The barrier for holes is the channel's valence edge less the insulator's, and that for electrons is the insulator's conduction edge less the channel's. By our own rule, the glass's valence edge passes over one filled level for every 20 anions, which in oxides usually puts it 0.2 to 0.7 eV under the highest, and with nitrogen can put it further. Its conduction edge passes over up to as many empty levels that are spread over fewer than ten atoms.", "run_times": ["r²SCAN and HSE06 on the channel's crystal (4 atoms): 11 s on 16 vCPUs (Intel Xeon).", "melt, quench and vibrations of the glass with PET-MAD, 6 runs (101 atoms): 1,297 to 1,345 s each on 4 vCPUs (AMD EPYC).", "r²SCAN relaxation of the glass in the DFT code, 6 runs (101 atoms): 209 to 614 s each on 16 vCPUs (AMD EPYC, Intel Xeon).", "levels of the glass in the DFT code, once with HSE06 and twice with dielectric-dependent PBE0, 6 runs (101 atoms): 263 to 509 s each on 16 vCPUs (AMD EPYC, Intel Xeon).", "melt and quench of the insulator on the channel with PET-MAD, 10 runs (278 atoms): 696 to 3,234 s each on 16 vCPUs (AMD EPYC, Intel Xeon).", "r²SCAN relaxation of the stack in the DFT code, 10 runs (368 atoms): 458 to 1,152 s each on 16 vCPUs (Intel Xeon)."]}